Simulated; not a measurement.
{"material": "4 layers of WS₂, stacked as AbA CaC BcB CbC", "series": ["4 layers of WS₂: the stacking changes"], "method": "Plane-wave PAW DFT in VASP, with static nuclei and a dipole correction, for a free-standing stack. It's relaxed in r²SCAN+rVV10 at 380 eV and 12×12 k-points, and again in each of rev-vdW-DF2, optB86b-vdW and LDA, on that method's own lattice. The lattice is the lone layer's. HSE06-D3(BJ) gives single points on the r²SCAN+rVV10 structures, at 350 eV and 6×6 k-points. Levels are generalised Kohn–Sham ones, on the mesh and the lines of symmetry, or for HSE06 on its mesh and at the main method's edges and valleys. Spin–orbit coupling is left out unless it's named, and starts with spin were tried in r²SCAN+rVV10. Each layer's type of structure is assumed, and it may never have been made in that form. The stacking is chosen, and keeps its threefold symmetry. It needn't be the lowest. The FFT grids are set by hand, so that compared runs share them, and VASP warns wherever one is under its accurate size.", "definitions": "A stacking's letters are its planes' sites from the bottom, with capitals for the anions and a space between layers. Two layers are parallel if the sites run the same way from the first plane of each to its second. The binding energy is against the layers alone on the same lattice, per area of one interface, and a spacing is between the facing planes of atoms. The potential's step is the electrostatic potential in the vacuum above less that below, and so is positive where the dipole points up. An electron's vacuum level is that much higher below than above. The polarisation is the dipole per area, which is ε₀ times the step. The moved electrons are those that cross the middle of a gap as the layers are put together.", "known_errors": ["Against measurements, r²SCAN+rVV10's mean absolute error, as a share of their mean, is 16% for the steps of BN's and four dichalcogenides' parallel stacks of 2 to 6 layers (chiefly Wang et al., arXiv:2108.07659, and Cao et al., arXiv:2407.20303; 14 values, mostly too low; 18% in changes between like cases, with 13 of 16 the right way; mark met); 0.3% for hexagonal layers' lattice constants, against their bulk crystals' (11 values, mostly too high; 2.2% in changes between like cases, with 53 of 53 the right way; mark met); 1.6% for the distances between layers' middles, against their bulk crystals' (13 values, mostly too high; 3.4% in changes between like cases, with 67 of 67 the right way; mark met). The marks are our own, and were set beforehand.", "r²SCAN+rVV10's steps are 10% off measured ones in bilayers and 20% in thicker stacks, for BN and dichalcogenides. It puts MoS₂'s above those of WS₂, MoSe₂ and WSe₂, where the one study of all four puts it lowest.", "The LDA has no long-range dispersion. Its binding energies in an early sample of bilayers differ from r²SCAN+rVV10's by 34% (144 cases, mostly below, and 50% at worst).", "Band edges and gaps weren't checked against measurements. These methods' gaps, HSE06's included, are usually under a free layer's quasiparticle gap."], "layers": [{"layer": "WS₂", "structure": "trigonal prismatic (H)", "r²SCAN+rVV10": {"own_lattice_constant_A": 3.173, "strain_percent": 0.0, "size_of_its_own_step_V": 0.0}}], "each_layer_against_the_one_below": ["parallel", "parallel", "antiparallel"], "lattice_constant_A": {"r²SCAN+rVV10": 3.173, "rev-vdW-DF2": 3.17, "optB86b-vdW": 3.168, "LDA": 3.131}, "binding_energy_meV_per_A2": {"r²SCAN+rVV10": 22.34, "LDA": 12.29}, "spacings_from_the_bottom_A": {"r²SCAN+rVV10": [3.129, 3.121, 3.137], "rev-vdW-DF2": [3.051, 3.05, 3.057], "optB86b-vdW": [3.066, 3.064, 3.074], "LDA": [2.937, 2.941, 2.944]}, "potential's_step_mV": {"r²SCAN+rVV10": 108.9, "rev-vdW-DF2": 122.2, "optB86b-vdW": 115.4, "LDA": 158.8, "HSE06-D3(BJ)": 97.8}, "methods_agree_on_its_sign": "yes", "polarisation_pC_per_m": {"r²SCAN+rVV10": 0.964, "rev-vdW-DF2": 1.082, "optB86b-vdW": 1.022, "LDA": 1.406, "HSE06-D3(BJ)": 0.866}, "rise_of_the_mean_potential_at_the_atoms_from_each_layer_to_the_next_mV": {"r²SCAN+rVV10": [60.7, 54.5, -7.1], "rev-vdW-DF2": [68.8, 60.6, -8.3], "rev-vdW-DF2 with spin–orbit coupling": [68.5, 60.0, -8.4], "optB86b-vdW": [64.5, 57.3, -7.4], "LDA": [91.1, 78.2, -12.2], "HSE06": [54.4, 48.9, -6.1]}, "electrons_moved_up_across_each_gap_1e12_per_cm2": {"r²SCAN+rVV10": [-1.71, -1.68, 0.1]}, "gap_eV": {"r²SCAN+rVV10": 1.28, "rev-vdW-DF2": 1.099, "rev-vdW-DF2 with spin–orbit coupling": 0.998, "optB86b-vdW": 1.131, "LDA": 0.969, "HSE06": 1.715}, "valence_and_conduction_edges_against_the_vacuum_above_eV": {"r²SCAN+rVV10": [-5.309, -4.029], "rev-vdW-DF2": [-5.337, -4.239], "rev-vdW-DF2 with spin–orbit coupling": [-5.332, -4.334], "optB86b-vdW": [-5.309, -4.178], "LDA": [-5.241, -4.273], "HSE06": [-5.52, -3.804]}, "their_places": {"r²SCAN+rVV10": ["Γ, with 18%, 47%, 29% and 6% on the layers from the bottom", "0.53 of the way from Γ to K, with 5%, 22%, 47% and 26% on the layers from the bottom"], "rev-vdW-DF2 with spin–orbit coupling": ["Γ, with 19%, 48%, 28% and 5% on the layers from the bottom", "0.53 of the way from Γ to K, with 7%, 29%, 52% and 12% on the layers from the bottom"], "HSE06": ["Γ, with 17%, 46%, 31% and 6% on the layers from the bottom", "K, with 0%, 0%, 100% and 0% on the layers from the bottom"]}, "r²SCAN+rVV10_structure": {"cell_A": [[2.7482, -1.5867, 0.0], [2.7482, 1.5867, 0.0], [0.0, 0.0, 37.0]], "fractional_positions": {"S": "0.0000 0.0000 0.2040; 0.0000 0.0000 0.2886; 0.6667 0.6667 0.3732; 0.6667 0.6667 0.4578; 0.3333 0.3333 0.5421; 0.3333 0.3333 0.6267; 0.6667 0.6667 0.7115; 0.6667 0.6667 0.7961", "W": "0.3333 0.3333 0.2463; 0.0000 0.0000 0.4155; 0.6667 0.6667 0.5844; 0.3333 0.3333 0.7538"}}, "run_times": ["r²SCAN+rVV10 relaxation in VASP, 3 runs (3 atoms): 62 to 145 s each on 8 vCPUs (AMD EPYC).", "r²SCAN+rVV10 relaxation in VASP (12 atoms): 535 s on 16 vCPUs (AMD EPYC).", "r²SCAN+rVV10 single point and bands in VASP (12 atoms): 305 s on 32 vCPUs (AMD EPYC).", "rev-vdW-DF2 relaxation in VASP, 3 runs (3 to 12 atoms): 58 to 172 s each on 8 vCPUs (AMD EPYC, Intel Xeon).", "rev-vdW-DF2 single point and bands in VASP (12 atoms): 198 s on 16 vCPUs (AMD EPYC).", "rev-vdW-DF2 single point and bands with spin–orbit coupling in VASP (12 atoms): 609 s on 32 vCPUs (AMD EPYC).", "optB86b-vdW relaxation in VASP, 3 runs (3 to 12 atoms): 50 to 265 s each on 8 vCPUs (AMD EPYC, Intel Xeon).", "optB86b-vdW single point and bands in VASP (12 atoms): 366 s on 16 vCPUs (AMD EPYC).", "LDA relaxation in VASP, 3 runs (3 to 12 atoms): 27 to 445 s each on 8 vCPUs (AMD EPYC).", "LDA single point and bands in VASP (12 atoms): 145 s on 16 vCPUs (AMD EPYC).", "r²SCAN+rVV10 single points with spin in VASP (12 atoms): 725 s on 16 vCPUs (AMD EPYC).", "r²SCAN+rVV10 single points of the layers, together and alone, in VASP (12 atoms): 782 s on 16 vCPUs (Intel Xeon).", "HSE06-D3(BJ) single point in VASP (12 atoms): 1,207 s on 32 vCPUs (AMD EPYC)."]}